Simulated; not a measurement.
{"formula": "TiSn9O20", "space_group": "C2/m", "property": "point defect", "of": {"defect": "Ti vacancy"}, "method": {"name": "HSE06 supercell at one k-point, with the atoms held where r²SCAN left them after a search in PBEsol, and corrected for its size", "program": "VASP 6.6.1, with our DFT code for the band gap and the permittivities, and pydefect 0.10.1 for the correction", "known_error": "This sort of defect wasn't checked systematically, but donors' levels deeper than 0.1 eV were 0.3 eV from measured ones on average, and anion vacancies' 0.5 eV; it binds localised holes less deeply than our study in r²SCAN, by up to 2 eV in the widest gaps."}, "notes": ["Charges from +4 to −4 were calculated, in a supercell of 90 atoms whose images lie 10.0 Å apart. There, at one mean-value k-point, away from Γ, VASP relaxed 58 defect structures with PBEsol, and then, with r²SCAN, the best at each charge that the defect held. A relaxation stops, often at its first step in the second functional, once it is predicted to gain under 4 meV more in the first or 8 meV in the second, and that gain is counted. One that runs out of steps may have up to 50 meV left. The size correction (after Kumagai and Oba) uses a static permittivity of 12.7 to 17.0 by axis.", "At a charge of −2 or above, the vacancy's holes can bond the anions around it in many ways. So further starting structures brought those anions together, or moved one towards the empty site. The most promising new structures, if any, were also relaxed in r²SCAN, and count where it finds them clearly lower. A still lower one isn't ruled out.", "But for a few atoms, the crystal's cell is nearly 5 copies of a smaller one. The smaller cell's bands and phonon branches are folded into this one's zone, so a gap may be direct, or a state or mode lie at Γ, only by that folding.", "Only the nearest neighbours are listed, so longer bonds may be left out.", "In such a compound of Ti, HSE06's gap may be too wide as well as too narrow, and the levels' depths err with it.", "The remaining notes are on the crystal's structure and ground state.", "The gap in r²SCAN is typically 20 to 30% too narrow, by our tests."], "caution": "Some of these results are doubtful; see the notes after them.", "structure": {"cell": {"a": 14.379, "b": 6.705, "c": 7.425, "beta": 92.48}, "sites": [["Ti", "2a", 0, 0, 0], ["Sn", "2c", 0, 0, 0.5], ["Sn", "4i", 0.1976, 0, 0.1988], ["Sn", "4i", 0.1994, 0, 0.7015], ["Sn", "4i", 0.3992, 0, 0.4013], ["Sn", "4i", 0.4012, 0, 0.9022], ["O", "4g", 0, 0.2987, 0], ["O", "4i", 0.0565, 0, 0.2469], ["O", "4i", 0.1329, 0, 0.9428], ["O", "4i", 0.2599, 0, 0.4554], ["O", "4i", 0.338, 0, 0.1451], ["O", "4i", 0.4618, 0, 0.6567], ["O", "8j", 0.1009, 0.1946, 0.5952], ["O", "8j", 0.1999, 0.3056, 0.1976]], "relaxed_in": "r²SCAN", "starting_structure": "a calculated one from the Materials Project"}, "values": {"host_band_gap_eV": 3.27, "stable_charges": null, "transition_levels": [{"charges": "+3/0", "above_valence_band_eV": null, "below_conduction_band_eV": null}, {"charges": "0/-1", "above_valence_band_eV": null, "below_conduction_band_eV": null}, {"charges": "-1/-3", "above_valence_band_eV": 2.0, "below_conduction_band_eV": 1.27}, {"charges": "-3/-4", "above_valence_band_eV": 2.22, "below_conduction_band_eV": 1.05}]}, "ground_state": {"method": "r²SCAN", "program": "our DFT code", "energy_above_hull_meV_per_atom": 11, "magnetic_order": "none"}, "notes_on_the_results": {"notes": ["VASP then ran HSE06 on nine of the defect's structures and on the perfect cell, with the atoms held. Those are the states that were stable in r²SCAN or might become so, and the hybrid hasn't tested any other charge. The valence-band top is the perfect cell's highest level, moved by r²SCAN's step from its k-point to the true top, and the gap of 3.3 eV is HSE06's by our DFT code. These values leave out spin–orbit coupling, which hardly changes the ground state's gap.", "The study in r²SCAN has these doubts. The closed shell at a charge of +2 came out unstable beside a stable open one, from whose structure it wasn't started. So a lower form or spin of it may have been missed, and its energy and levels aren't settled. With the Fermi level at the conduction-band bottom, Sn on Ti's site and a distant vacancy of Sn together may cost less, so there this vacancy may turn into such a pair. By this method a hole also traps itself in the perfect crystal, by 0.32 eV, so no more than the rest of its depth binds it to the defect. The hybrid ran only on its structures, so a level beside a charge of +2 isn't settled here either.", "A hybrid can put a charge's structures and spins in another order than r²SCAN does, and tends to favour bonds between anions. So any other one that r²SCAN had relaxed was to be repeated too, if by r²SCAN's differences of energy it would come within 0.2 eV of being stable in HSE06, within 0.5 eV at a charge that HSE06 hadn't yet run, or within 0.8 eV where it has more such bonds than r²SCAN's choice. One such state at a charge of +4 was left out, since r²SCAN holds its carriers only loosely. It may be stable all the same. No other came so near.", "As the Fermi level rises through the gap, the defect's charge seems to go from +3 to 0, then −1, then −3, then −4. (+3/0) isn't settled, and came out 1.16 eV above the valence-band top and 2.11 eV below the conduction-band bottom. It takes more than one electron at once, but a charge between may be stable, so a negative U isn't shown. (−1/−3) lies 2.00 eV above the valence-band top and 1.27 eV below the conduction-band bottom. It takes more than one electron at once (negative U), and there the charge −2 lies 0.88 eV higher. (−3/−4) lies 2.22 eV above the valence-band top and 1.05 eV below the conduction-band bottom.", "At a charge of −4, its 6 nearest O (at first 1.97 to 2.00 Å away) move about 0.2 Å outwards. At a charge of −3, with one unpaired electron and 82% of the atoms' spin on one O, its 6 nearest O (at first 1.97 to 2.00 Å away) move by 0.1 to 0.3 Å outwards. At a charge of −1, with one unpaired electron and 90% of the atoms' spin on two O, one O atom nearby moves 1.3 Å, and then has 1 O at 1.36 Å. At a charge of 0, one O atom nearby moves 1.9 Å, into the empty site, and then has 2 O at 1.44 to 1.52 Å. At a charge of +3, with one unpaired electron and 88% of the atoms' spin on two O, one O atom nearby moves 1.9 Å, into the empty site, and then has 2 O at 1.45 Å, while one other O atom moves 1.2 Å, and 5 atoms have between them formed 3 O–O bonds of 1.36 to 1.46 Å.", "At a charge of +3, HSE06 leaves a force of 2.1 eV/Å, net of any in the perfect cell, on an atom, so that state might gain up to some tenths of an eV by relaxing. With self-interaction taken out, the study in r²SCAN traps a hole 2.46 eV from the valence-band top, at a charge of −3. Methods can differ by half an eV or more on such a carrier, even on one structure.", "Separate calculations, on this crystal or similar ones, suggest that, at a charge of +2, +1, 0, −1, −2, −3 or −4, the vacancy may have a lower structure than this search found. So the values that this is estimated to change most aren't given, and others may be off by some tenths of an eV. The other values and notes are for the structures that were found, which may persist behind a barrier that wasn't calculated."]}, "run_times": {"this_property": ["Our DFT code, r²SCAN single point (30 atoms, 36 k-points): 18 s on 4 vCPUs (Intel Xeon).", "Our DFT code, HSE06 single point (30 atoms, 36 k-points): 89 s on 16 vCPUs (AMD EPYC).", "Our DFT code, r²SCAN single point with band energies (30 atoms, 50 k-points, bands at 4 k-points): 29 s on 4 vCPUs (Intel Xeon Platinum 8488C).", "Our DFT code, r²SCAN DFPT Γ-point phonons, permittivity and Born charges with their ground state (30 atoms, 48 k-points, further k-points of its own for the field's response): 3.4 min on 16 vCPUs (AMD EPYC).", "pydefect, finite-size charge corrections, 65 runs: 2 to 5 s each on 4 vCPUs, summing to 2.5 min.", "Its runs, timed or not, include those on the perfect crystal, and the semilocal search for the defect's structures."]}}